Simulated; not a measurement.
{"formula": "SrZn2Sb2", "space_group": "P-3m1", "property": "point defect", "of": {"defect": "O on Sb's site"}, "method": {"name": "r²SCAN+rVV10 supercell at one k-point, searched from several starting structures in PBEsol, corrected for its size, and set against HSE06's band edges", "program": "VASP 6.6.1, with our DFT code for the band edges and the permittivity, and pydefect 0.10.1 for the correction", "known_error": "Twenty donors' levels were 0.15 eV from measured ones on average, but the seven deeper than 0.1 eV were 0.4 off and the worst 1.4; formation energies were 0.5 eV off for Schottky and Frenkel pairs, nearly all in halides, and a like calculation of neutral oxygen vacancies was 0.8 eV off; those tests had no host whose gap r²SCAN closes."}, "notes": ["Charges from +1 to −1 were calculated, in a supercell of 50 atoms whose images lie 10.9 Å apart. There, at one mean-value k-point, away from Γ, VASP relaxed twelve defect structures with PBEsol, and then, with r²SCAN+rVV10, the best at each charge that the defect held. A relaxation stops, often at its first step in the second functional, once it is predicted to gain under 4 meV more in the first or 8 meV in the second, and that gain is counted. One that runs out of steps may have up to 50 meV left. The size correction (after Kumagai and Oba) uses a static permittivity of 18 to 21 by axis, from our DFT code's perturbation theory with r²SCAN. That functional gives this crystal next to no gap, so the permittivity is a rough one, from a coarse k-mesh that avoids the points of high symmetry.", "O₂ is taken as no richer than at 1000 K and 1 bar, and all else is at 0 K."], "caution": "Some of these results are doubtful; see the notes after them.", "structure": {"cell": {"a": 4.486, "c": 7.684}, "sites": [["Sr", "1a", 0, 0, 0], ["Zn", "2d", "1/3", "2/3", 0.3669], ["Sb", "2d", "1/3", "2/3", 0.729]], "relaxed_in": "r²SCAN+rVV10", "starting_structure": "a measured one from the Crystallography Open Database"}, "values": {"host_band_gap_eV": 0.38, "stable_charges": [0, -1], "transition_levels": [{"charges": "0/-1", "above_valence_band_eV": 0.01, "below_conduction_band_eV": 0.36, "kind": "shallow acceptor"}], "formation_energy_with_fermi_level_at_valence_band_top_eV": {"+1": 2.02, "0": 1.43, "-1": 1.44}, "formation_energy_with_fermi_level_in_mid_gap_eV": 1.25, "growth_for_these_energies": {"favours_the_defect": "most", "chemical_potentials_from_elements_at_0_K_eV": {"O": -3.56, "Sb": -0.09}, "in_equilibrium_with": ["solid ZnSb from the Materials Project", "solid Sr₄Zn₅₁ from the Materials Project", "solid Sr₂Zn₂Sb₂O (structure by analogy)"]}}, "ground_state": {"method": "r²SCAN+rVV10", "program": "our DFT code", "energy_above_hull_meV_per_atom": 0, "magnetic_order": "none"}, "notes_on_the_results": {"notes": ["Aligned by the mean electrostatic potential, HSE06's valence-band top lies 0.15 eV below r²SCAN+rVV10's, and its conduction-band bottom 0.25 eV above r²SCAN+rVV10's, whose bands overlap by 0.02 eV with the supercell's settings. Since its bands meet or nearly do, r²SCAN+rVV10's edges needn't be the same states as HSE06's, so whatever rests on them is rough. Spin–orbit coupling is left out, and may narrow that gap by up to a few tenths of an eV. Unless it is said below, a deep level stays put while those edges move, so its depth changes by that edge's shift.", "The level (0/−1) is shallow: no deeper state of its hole was found by a search that began in PBEsol, and a hydrogen-like model with a calculated band mass of 0.33 free-electron masses binds it by roughly 0.013 eV. No positive state was found to be stable in the gap (though the crossing (+1/−1) lies only 0.29 eV inside the valence band).", "At a charge of −1, it has 1 Zn at 1.88 Å and 3 Sr at 2.38 to 2.44 Å, where Sb had 4 Zn at 2.69 to 2.78 Å and 3 Sr at 3.32 Å (of which 3 Zn are now 3.61 to 4.30 Å away), and lies 1.5 Å off the site, and one Zn atom has moved 2.7 Å towards the defect's site.", "At a charge of +1 it or the atoms near it can rearrange, but the best such structure that was found misses being stable by 0.59 eV where it comes nearest: it has 3 Sr at 2.28 Å, where Sb had 4 Zn at 2.69 to 2.78 Å and 3 Sr at 3.32 Å (of which 4 Zn are now 3.90 to 4.44 Å away), and lies 1.3 Å off the site.", "With so narrow a gap in r²SCAN the bands are far from parabolic, so the band mass is rough, and so is a shallow level's depth. Only the nearest neighbours are listed, so longer bonds may be left out.", "The remaining notes are on the crystal's structure and ground state.", "Learned potentials relaxed some other structures of this formula and put them higher, and DFT didn't calculate them, so one may still be lower.", "The ground state's bands, in r²SCAN+rVV10, touch or overlap only slightly, and that functional can close a real gap."]}, "run_times": {"this_property": ["Our DFT code, r²SCAN single point, 2 runs (5 atoms): 6 s (75 k-points) and 9 s (847 k-points) on 4 vCPUs (AMD EPYC).", "Our DFT code, r²SCAN single point with band energies, 2 runs (5 atoms, 375 k-points): 7 s (bands at 9 k-points) and 15 s (bands at 203 k-points) on 4 vCPUs (AMD EPYC).", "Our DFT code, r²SCAN single point with band energies (5 atoms, 375 k-points, bands at 679 k-points): 8 s on 16 vCPUs (AMD EPYC).", "Our DFT code, HSE06 single point with band energies, 4 runs (5 atoms, 144 k-points): from 32 s (bands at 1 k-point) to 52 s (bands at 4 k-points) on 16 vCPUs (AMD EPYC), summing to 3.0 min.", "Our DFT code, r²SCAN single point with band energies (5 atoms, 196 k-points, bands at 4 k-points): 6 s on 4 vCPUs (AMD EPYC).", "Our DFT code, r²SCAN DFPT permittivity and Born charges with their ground state (5 atoms, 75 k-points): 2.4 min on 4 vCPUs (AMD EPYC).", "Our DFT code, r²SCAN DFPT Γ-point phonons with their ground state (5 atoms, 75 k-points): 4.7 min on 4 vCPUs (AMD EPYC).", "pydefect, finite-size charge corrections, 11 runs: 2 to 3 s each on 4 vCPUs (AMD EPYC), summing to 23 s.", "Its runs, timed or not, include those on the perfect crystal, and any on an element, but not those behind its hull of competing phases."]}}